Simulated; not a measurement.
{"formula": "HfNb2Mo3", "space_group": "P4/mmm", "property": "relaxed structure and formation energy", "method": {"name": "r²SCAN", "program": "dft", "known_error": "On alloys and other crystals with few anions or none in our tests, it missed measured formation enthalpies by 0.05 eV per atom and volumes by 1.5% on average. Its competing phases and elements may have used any of our builds. Put on one zero, their energies agreed within 0.13 meV per atom in nine of ten, but about one magnetic run in fifty ended in another state."}, "notes": ["A learned potential took the relaxation's first steps, and DFT finished it. No distortion of lower symmetry was looked for, except any that an order of spins or orbitals brings, so the crystal may be unstable against one.", "The values with spin–orbit coupling rest on a further run, with no atom moved. All the others leave it out.", "The hull is built from a list of measured and predicted phases of these elements, in the same method. Most of those were relaxed by a learned potential and then loosely by DFT, which in a few left the potential's cell as it was.", "In our tests the cohesive energies of 22 transition metals missed by 0.4 eV per atom on average, and a compound carries its elements' errors in proportion.", "The states at the Fermi level are averaged over about 0.1 eV.", "A label such as Mo1 counts that element's sites, in the structure's order.", "The formation energy is relative to hcp Hf, bcc Nb and bcc Mo.", "Our list of phases has no other structure of this formula, so none was compared."], "values": {"formation_energy_eV_per_atom": -0.071, "energy_above_hull_meV_per_atom": 66, "cohesive_energy_eV_per_atom": 6.09, "band_gap_eV": 0.0, "states_at_fermi_level_per_eV_per_atom": 1.0, "unenhanced_sommerfeld_coefficient_mJ_per_K2_per_mol_of_atoms": 2.35, "density_g_per_cm3": 10.53, "volume_Å3_per_atom": 17.14, "magnetic_order": "none", "formation_energy_with_spin_orbit_eV_per_atom": -0.074, "band_gap_with_spin_orbit_eV": 0.0, "states_at_fermi_level_with_spin_orbit_per_eV_per_atom": 0.98, "dimensions_of_bonding": 3, "is_polar": false, "nearest_neighbours_Å": {"Nb–Mo": 2.76, "Hf–Mo": 2.87}, "neighbours": {"Hf": "8 Mo at 2.87 Å, 4 Hf at 3.24 Å and 2 Nb at 3.29 Å", "Nb": "8 Mo (4 at 2.76 and 4 at 2.80 Å), 5 Nb at 3.24 Å and 1 Hf at 3.29 Å", "Mo1": "8 Nb at 2.80 Å and 6 Mo (2 at 3.17 and 4 at 3.24 Å)", "Mo2": "4 Nb at 2.76 Å, 4 Hf at 2.87 Å and 5 Mo (1 at 3.17 and 4 at 3.24 Å)"}, "lowest_mixture_of_other_formulas": [{"formula": "Nb5Mo4", "space_group": "P-3m1", "share_of_atoms": 0.5, "formation_energy_eV_per_atom": -0.125, "structure_is_by_analogy": true}, {"formula": "Hf2NbMo3", "space_group": "R-3m", "share_of_atoms": 0.333, "formation_energy_eV_per_atom": -0.143, "structure_is_by_analogy": true}, {"formula": "HfMo2", "space_group": "Fd-3m", "share_of_atoms": 0.167, "formation_energy_eV_per_atom": -0.166, "structure_is_from": "the Materials Project"}], "energy_above_that_mixture_meV_per_atom": 66}, "structure": {"cell": {"a": 3.236, "c": 9.82}, "sites": [["Hf", "1a", 0, 0, 0], ["Nb", "2g", 0, 0, 0.3351], ["Mo", "1d", 0.5, 0.5, 0.5], ["Mo", "2h", 0.5, 0.5, 0.1772]], "relaxed_in": "r²SCAN", "before_relaxation": {"source": "a calculated one from the Alexandria database", "space_group": "P4/mmm", "cell": {"a": 3.248, "c": 9.868}, "sites": [["Hf", "1a", 0, 0, 0], ["Nb", "2g", 0, 0, 0.335], ["Mo", "1d", 0.5, 0.5, 0.5], ["Mo", "2h", 0.5, 0.5, 0.176]]}}, "notes_on_the_results": {"notes": ["No lower state came from starting with parallel or opposed spins."]}, "run_times": {"relaxation_and_ground_state": ["The learned potential PET-MAD, first guess at the structure, which DFT may not use (6 atoms): 9 s on 4 vCPUs (AMD EPYC).", "r²SCAN single point, 21 runs: from 6 s (6 atoms, 324 k-points, light settings) to 43 s (12 atoms, 192 k-points, spin-polarised, light settings) on 4 vCPUs (Intel Xeon), summing to 6.3 min.", "r²SCAN relaxation (6 atoms, 384 k-points, 5 steps): 19 s on 4 vCPUs (Intel Xeon).", "r²SCAN relaxation (6 atoms, 864 k-points, 4 steps): 15 s on 16 vCPUs (Intel Xeon).", "r²SCAN single point with band energies (6 atoms, 432 k-points, bands at 205 k-points): 21 s on 4 vCPUs (Intel Xeon).", "r²SCAN single point with density of states (6 atoms, 243 k-points, 1,944-point k-mesh for the density of states): 12 s on 4 vCPUs (Intel Xeon).", "r²SCAN+SOC single point with density of states (6 atoms, 243 k-points, 1,944-point k-mesh for the density of states): 19 s on 16 vCPUs (Intel Xeon).", "Together these used 38 vCPU-minutes."]}}